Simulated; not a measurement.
{"property": "adsorption energy", "adsorbate": "BuOH", "adsorbate_name": "butanol", "adsorbate_formula": "C4H10O", "surface": "W(110), with half a layer of O in threefold hollows (2×1)", "series": ["Adsorption of water and the alcohols, ROH, on W(110), with half a layer of O in threefold hollows (2×1), changing the group R", "Adsorption of butyl compounds, BuX, on W(110), with half a layer of O in threefold hollows (2×1), changing the head group X", "Adsorption of BuOH on metals with adsorbed O, changing the metal, with its usual cover of O"], "definition": "The energy of the slab with one adsorbate, less those of the relaxed clean slab and the free adsorbate, so that a negative one means binding. It has no zero-point, thermal or spin–orbit term.", "method": "Plane-wave PAW DFT, with a dipole correction and Gaussian smearing of 0.2 eV, extrapolated to none. r²SCAN+rVV10 relaxed the slabs at a cutoff of 570 eV with a Γ-centred 3×3 mesh. rev-vdW-DF2 and vdW-DF2 each relaxed the lowest structure and its references again, with no search of its own (so a looser form may be lower in it) and with the slab scaled to its own lattice, at 510 eV (570 for vdW-DF2). The free adsorbate is in a box, at Γ with 0.01 eV of smearing, relaxed from a conformer that the learned potential OrbMol chose. The DFT code's cutoffs are the middle of a smooth edge, and its single points have its search for lower electronic states. The slab's runs have no spin.", "slab": "The slab was cut from the bulk crystal, with 4 atomic layers. The lowest 2 are held at the bulk's places. Its cell has 64 W and 8 O, and one adsorbate on one side, which is 0.88 per nm².", "search": "The learned potential PET-MAD with D3 and another learned potential proposed poses from 240 starts and 48 further moves. DFT took a few steps in 10 trials, and went on to relax 5. The search was for the whole molecule, and didn't look for its reactions, whose products may lie much lower. Starts were put in contact, so a barrier may lie between the gas and a structure here.", "known_errors": "This sort of face wasn't checked against measurements. On others r²SCAN+rVV10 mostly bound small adsorbates too strongly, with mean errors of 23% for atoms, radicals and CO on bare metals, 31% for other molecules there and 41% on bare conducting compounds. Against the RPA on its own structures, on Cu, Ru, Mo and TiN, r²SCAN+rVV10 bound molecules more strongly by 0.42 eV on average (44%, in 38 cases), and atoms and radicals by 0.45 eV (12%, in 17). rev-vdW-DF2 did so by 21% and 13%. In 70 random cases, two searches that were at least as thorough as this one differed by over 0.05 eV in five (by up to 1.2 eV, or about 50%), and in a sixth only one of them found a minimum with the molecule whole. So a lower structure is missed in a few per cent or more. In 25 cases, 1.3 to 2 times the area moved the energy by 0.02 eV on average (1%), and 0.19 at most. On ten metallic faces two more held layers moved CO's and O's energies by 0.06 eV on average (2%), and by 0.13 at most.", "adsorption_energy_eV": {"r²SCAN+rVV10": -1.2, "rev-vdW-DF2": -1.04, "vdW-DF2": -0.89}, "agreement": "The 3 functionals agree on the sign. They span 0.31 eV, or 26% of r²SCAN+rVV10's value.", "log10_of_the_desorption_rate_per_s": {"about": "Only an estimate, which takes the binding energy for the barrier. Its prefactor of 1e16 per second is assumed, and could be off by two or three powers of ten. Each 0.1 eV of error in the energy is about another, and r²SCAN+rVV10 mostly binds too strongly, so the true rate is probably higher, and may lie outside the range. A reaction may come first.", "150 °C": {"r²SCAN+rVV10": 2, "range_over_the_functionals": [2, 5]}, "300 °C": {"r²SCAN+rVV10": 5, "range_over_the_functionals": [5, 8]}}, "in_r²SCAN+rVV10": {"geometry": {"about": "A bond here is a distance within 0.4 Å of the sum of two covalent radii, or 0.3 Å with H.", "binding": "Its O is bonded to 1 W of the surface.", "bonds_to_the_surface": {"adsorbate O (which had bonds to 1 C and 1 H) to surface W (which had 1 O among its neighbours)": {"ang": [2.23], "bond_index_ICOBI": [0.3]}}, "height_of_its_lowest_O_over_the_outermost_O_ang": 1.16, "its_most_changed_bonds_free_and_adsorbed_ang": {"C–O": [[1.427, 1.457]], "O–H": [[0.96, 0.974]], "C–H": [[1.099, 1.088], [1.092, 1.097], [1.096, 1.1], [1.098, 1.094]]}, "angles_free_and_adsorbed_deg": {"at its bonded O": [[108.3], [111.7]]}, "largest_move_in_the_slab_but_for_H_ang": {"W": 0.16}, "shortest_distance_to_its_periodic_images_ang": 6.23}, "parts_of_the_energy_eV": {"straining_the_slab": 0.24, "straining_the_adsorbate": 0.06, "between_its_periodic_images_without_the_slab": 0.0, "joining_the_two_in_those_shapes": -1.5}, "rVV10's_term_within_the_whole_eV": -0.46, "bader_charges_e": {"net_on_the_adsorbate's_atoms": 0.06, "at_its_closest_bonds_before_and_after": {"adsorbate O (which had bonds to 1 C and 1 H)": [-1.12, -1.18], "surface W (which had 1 O among its neighbours)": [0.38, 0.56]}}, "dipole_of_the_free_adsorbate_debye": 1.44, "work_function_clean_and_covered_eV": [5.13, 4.16], "d_band_centre_of_the_clean_site_from_the_fermi_level_eV": {"W": -0.18}, "other_relaxed_structures": [{"binding": "Its O is bonded to 1 W of the surface.", "closest_bonds": ["adsorbate O (which had bonds to 1 C and 1 H) to surface W (which had 1 O among its neighbours), 2.24 Å"], "energy_from_the_same_zero_eV": -1.17}], "structure": {"about": "In Å, from the slab's nearest atom, with z along the outward normal.", "cell_ang": [[10.951, 0.0, 0.0], [-3.65, 10.325, 0.0], [0.0, 0.0, 29.0]], "adsorbate": ["C 0.86 -3.81 3.26", "C -0.10 -2.65 3.04", "C -1.43 -3.11 2.46", "C -2.39 -1.99 2.14", "O -1.86 -1.09 1.13", "H 1.07 -4.31 2.32", "H 1.81 -3.47 3.68", "H 0.43 -4.54 3.95", "H 0.37 -1.93 2.36", "H -0.28 -2.12 3.98", "H -1.25 -3.70 1.55", "H -1.94 -3.78 3.16", "H -3.33 -2.35 1.74", "H -2.60 -1.37 3.02", "H -1.05 -0.64 1.43"], "nearest_atoms_of_the_slab": ["O 0.00 0.00 0.00", "W -1.59 -0.96 -1.09", "O -4.69 -2.67 -0.03", "O 0.79 -2.66 -0.03", "O 1.69 -5.25 -0.03", "W -0.66 -3.50 -1.24", "W -3.29 -3.61 -1.20", "W -4.21 -1.02 -1.20", "O -3.77 -5.25 -0.04", "O -1.03 2.50 -0.04", "W 1.29 -1.01 -1.19", "O -5.59 -0.09 -0.04", "W -2.46 1.68 -1.25", "W 0.39 1.58 -1.20", "W 2.20 -3.59 -1.18", "W -2.35 -6.18 -1.18"]}}, "as_the_other_functionals_relaxed_it": {"rev-vdW-DF2": {"lattice_longer_by_percent": 0.3, "bond_from_its_O_to_W_ang": 2.25}, "vdW-DF2": {"lattice_longer_by_percent": 2.7, "bond_from_its_O_to_W_ang": 2.36}}, "orbital_levels_from_the_vacuum_eV": {"about": "An empty level within 1.2 eV of the vacuum is left out.", "r²SCAN+rVV10": {"free_adsorbate": {"highest_filled": -6.48}}}, "runs_below": "They are those on the slab with its adsorbate, and any that ran out of memory. The references' had like inputs, and are left out with their warnings. The first steps were stopped after six on purpose, which the DFT code can call a failure.", "run_times": ["relaxations with a learned potential, and not DFT (87 atoms): 35 s on one shared H100.", "search for poses with the learned potential PET-MAD-S 1.6.0 and D3 (87 atoms): 716 s on 16 vCPUs (Intel Xeon).", "r²SCAN+rVV10 first steps from several poses in the DFT code, 3 runs (87 atoms): 3,107 to 5,905 s each on 8 vCPUs (Intel Xeon).", "r²SCAN+rVV10 relaxation, 5 runs (87 atoms): 1,005 to 2,838 s each on 8 vCPUs (AMD EPYC, Intel Xeon).", "r²SCAN+rVV10 single point, 5 runs (87 atoms): 207 to 715 s each on 16 vCPUs (AMD EPYC, Intel Xeon).", "run in the DFT code that needed more memory, 2 runs: 418 to 581 s each on 8 vCPUs (AMD EPYC, Intel Xeon).", "rev-vdW-DF2 relaxation (87 atoms): 1,019 s on 8 vCPUs (Intel Xeon).", "rev-vdW-DF2 single point (87 atoms): 288 s on 16 vCPUs (Intel Xeon).", "vdW-DF2 relaxation (87 atoms): 839 s on 16 vCPUs (AMD EPYC).", "vdW-DF2 single point (87 atoms): 146 s on 16 vCPUs (Intel Xeon)."]}